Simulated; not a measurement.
{"formula": "CrNiPt", "space_group": "Imm2", "property": "magnetic ground state among collinear orders", "method": {"name": "r²SCAN", "program": "dft", "known_error": "On metals of V to Ni other than oxides and halides in our tests, it told rightly whether a magnet has a net moment or is an antiferromagnet in 82 of 96, made strong magnets' net moments 14% too large on average, and gave moments to 13 of 22 that have no magnetic order. Its competing phases and elements may have used any of our builds. Put on one zero, their energies agreed within 0.13 meV per atom in nine of ten, but about one magnetic run in fifty ended in another state."}, "notes": ["The moments are spins alone, and a site's is that within a sphere whose radius is about 0.4 of its atom's shortest bond.", "The values with spin–orbit coupling rest on a further run, with no atom moved and the spins started along c. All the others leave it out.", "r²SCAN puts the magnetic metals Cr, Fe and Co too low in energy beside many of their compounds, so one that has been made can seem unstable, most of all where that element is among its competing phases.", "Plain r²SCAN's moments in the antiferromagnetic metals that we tested were about right where the measured ones are large, but 1 to 2 μB too high where those are about 2 μB or less. Plain r²SCAN also gives moments, small or large, to many metals that have no magnetic order.", "r²SCAN's large moments on Cr made several metals' volumes over 5% too large in our tests."], "caution": "Some of these results are doubtful; see the notes after them.", "values": {"magnetic_order": "antiferromagnetic", "kind_of_order_is_decided_in_this_method": true, "net_moment_μB_per_formula_unit": 0.0, "site_moments_μB": {"Cr": [2.72, -2.72]}, "with_spin_orbit": {"sizes_of_spin_moments_μB": {"Cr": 2.71}}, "without_it_on_the_same_k_points": {"sizes_of_spin_moments_μB": {"Cr": 2.72}}, "list_of_orders": [{"order": "the ground state's order (spins opposed in all of the Cr–Cr pairs at 2.74 Å, none at 3.58 Å, all at 4.51 Å and half at 4.55 Å)", "energy_meV_per_magnetic_atom": -286}, {"order": "spins opposed in all of the Cr–Cr pairs at 2.74 Å, all at 3.58 Å, none at 4.51 Å and half at 4.55 Å", "energy_meV_per_magnetic_atom": -265}, {"order": "spins opposed in half of the Cr–Cr pairs at 2.74 Å, none at 3.58 Å, half at 4.51 Å and 3/4 at 4.55 Å", "energy_meV_per_magnetic_atom": -248}, {"order": "spins opposed in half of the Cr–Cr pairs at 2.74 Å, all at 3.58 Å, half at 4.51 Å and half at 4.55 Å", "energy_meV_per_magnetic_atom": -176}, {"order": "parallel spins on Cr with Ni opposed", "energy_meV_per_magnetic_atom": 0}]}, "structure": {"cell": {"a": 2.686, "b": 3.656, "c": 7.935}, "sites": [["Cr", "2a", 0, 0, 0], ["Ni", "2a", 0, 0, 0.3399], ["Pt", "2a", 0, 0, 0.6722]], "relaxed_in": "r²SCAN", "starting_structure": "a calculated one from the Alexandria database"}, "ground_state": {"method": "r²SCAN", "program": "dft", "energy_above_hull_meV_per_atom": 104}, "notes_on_the_results": {"notes": ["By their coarse meshes of k-points, the list's energies can be several meV off.", "Spins are opposed in all of the Cr–Cr pairs at 2.69 Å and in none at 3.66 Å. The spins form alternating (101) layers, 2.5 Å apart.", "This is the lowest state found from ten collinear starts. The list's distances and energies, per Cr, are from rougher runs with fewer k-points, on the structure relaxed from parallel spins. With the two compared states relaxed and with the full k-points, this state lies 302 meV per Cr below the state whose large Cr spins are parallel. The list leaves out further states, from −157 up.", "By our own fit to the orders' energies, the couplings compete. So a non-collinear order, which this search leaves out, may be lower.", "In its magnetic order, a distortion strains the crystal by up to 0.3%, which is averaged out in the structure that is given."]}}